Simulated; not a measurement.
{"formula": "Sc6Sn2P", "space_group": "P-62m", "property": "orbital make-up of the electronic states", "method": {"name": "r²SCAN, with Löwdin's projections of the states", "program": "our DFT code", "known_error": "In our tests on 61 crystals, our DFT code and VASP agreed within 0.05 eV on a centre and 1 point on a share nine times in ten, but another choice of orbitals often changes a share by 10 to 60% of itself, and typically moves a centre by 0.1 eV, or by 0.3 for an early metal's d and 0.7 for a metal's p."}, "notes": ["Our DFT code projects the states on free atoms' orbitals, made orthogonal by Löwdin's method, and our own script averages over energy, so counts and shares are approximate.", "A shell's centre is the mean energy of the middle 80% of its filled states, over all its element's atoms, and its marks are the means around their 10% and 90% points. Its count includes its share of the bonds, so a formally empty shell has one too.", "Energies are from the Fermi level, and states are counted down to −17 eV. A shell may have gaps between its marks, so its centre is a mean and needn't be a level. Weight in a distant band can pull a mark far out, and the centre too.", "Densities of states are of both spins, and are converged to about 5%, except beside narrow peaks and in dips. Those at the Fermi level are averaged over about 0.1 eV, so beside a steep edge they take in its tail.", "The rest of the states lies in shells that aren't named, such as most elements' outer s, or in no orbital, as between the atoms. Most metals' empty p shells aren't projected on, so their neighbours' counts and shares take in part of that weight.", "The d shell of Sc is wide enough to take in part of the neighbours' states, so its weight in the filled states and at the Fermi level can be too high.", "These states are calculated without spin–orbit coupling, which would split Sn 5p.", "The remaining notes are on the crystal's structure and ground state.", "r²SCAN can give a metal moments that are too large, or that the real one lacks, and can choose the wrong order."], "structure": {"cell": {"a": 7.666, "c": 3.861}, "sites": [["Sc", "3f", 0.2444, 0, 0], ["Sc", "3g", 0.6054, 0, 0.5], ["Sn", "2c", "1/3", "2/3", 0], ["P", "1b", 0, 0, 0.5]], "relaxed_in": "r²SCAN", "starting_structure": "a calculated one from the Alexandria database"}, "values": {"filled_shells": {"Sc 3d": {"electrons_per_atom": 1.9, "centre_eV": -1.45, "lower_mark_eV": -4.8, "upper_mark_eV": -0.2}, "Sn 5s": {"electrons_per_atom": 1.4, "centre_eV": -7.76, "lower_mark_eV": -8.5, "upper_mark_eV": -5.6}, "Sn 5p": {"electrons_per_atom": 3.4, "centre_eV": -2.4, "lower_mark_eV": -4.0, "upper_mark_eV": -1.1}, "P 3p": {"electrons_per_atom": 4.1, "centre_eV": -3.93, "lower_mark_eV": -4.9, "upper_mark_eV": -2.7}}, "states_at_the_fermi_level_per_eV_per_atom": 0.85, "mean_states_per_eV_per_atom_in_ranges_from_the_fermi_level": {"−1.5 to 0 eV": 0.67, "−0.3 to 0 eV": 0.96, "0 to 0.3 eV": 0.68, "0 to 1.5 eV": 0.9}, "shares_at_the_fermi_level_percent": {"Sc 3d": 83, "Sn 5p": 5, "P 3p": 1, "the rest": 11}, "states_at_the_fermi_level_per_eV_per_atom_of_its_element": {"Sc 3d": 1.05, "Sn 5s": 0.005, "Sn 5p": 0.18, "P 3p": 0.05}}, "ground_state": {"method": "r²SCAN", "program": "our DFT code", "energy_above_hull_meV_per_atom": 32, "magnetic_order": "ferromagnetic"}, "notes_on_the_results": {"notes": ["Within 1.5 eV of the Fermi level the density of states, per eV and atom and averaged over about 0.1 eV, is highest (1.17) at +0.50 eV. Within 1.5 eV of the Fermi level it is lowest (0.25) at −1.30 eV."]}, "run_times": {"this_property": ["Our DFT code, r²SCAN single point with density of states (9 atoms, 324 k-points, 1,700-point k-mesh for the density of states, spin-polarised): 63 s on 16 vCPUs (AMD EPYC)."]}}